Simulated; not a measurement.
{"series": "Ions by the loss of py from In(py)X3, in the gas", "what_changes": "the ligand X", "about": "These values are gathered from the members' own records, and the series may have further members that aren't given here. A pair of members is compared in the methods that have both. The methods disagree on it if two put it in opposite orders, each by more than any stated margin, and it's otherwise too close to tell if one is within that margin. Signs are counted likewise. A percentage is null where the mean size is within the margin. Agreement between methods doesn't show that they're right.", "quantities": [{"quantity": "the threshold at 0 K of dissociative ionisation, in eV", "methods_and_checks": ["A threshold is the least energy that an electron has to bring for the parts at rest, with no barrier or resonance calculated, and a negative one means that the step gives out energy. Single points in PySCF, in a triple-zeta basis with diffuse functions (quadruple zeta for CCSD(T)), on ωB97X-D3(BJ) structures, with a shared spin–orbit shift and, unless the value is vertical, zero-point energy. A member may never have been made. Each ion has the lowest form that any start reached. Other isomers weren't searched for, and may lie lower. The check that follows covers only the members that are marked as within it. On 16 measured thresholds of dissociative ionisation (of halomethanes, three hydrides and three carbonyls), ωB97M-V is off by a mean of 0.25 eV (2.1%), which passes the limit of 3% that was set beforehand, as do its trends."], "members": [{"member": "e⁻ + InH3(py) → InH3⁺ (as loosely held pieces) + pyridine + 2 e⁻ (X = H)", "note": "InH3⁺ has 1 stretched or broken In–H bond (2.45 Å). Without the long bond, its pieces are InH2 (Hirshfeld charge +0.85) and H (Hirshfeld charge +0.15). So this value isn't comparable with an intact ion's.", "ωB97M-V": 10.46, "PBE0-D3(BJ)": 10.27, "r²SCAN-D4": 10.35, "B2GP-PLYP-D3(BJ)": 10.35, "CCSD(T)": 10.48}, {"member": "e⁻ + InMe3(py) → InMe3⁺ + pyridine + 2 e⁻ (X = Me)", "ωB97M-V": 8.79, "PBE0-D3(BJ)": 8.6, "r²SCAN-D4": 8.53, "B2GP-PLYP-D3(BJ)": 8.74}, {"member": "e⁻ + InF3(py) → InF3⁺ + pyridine + 2 e⁻ (X = F)", "ωB97M-V": 14.53, "PBE0-D3(BJ)": 14.33, "r²SCAN-D4": 14.17, "B2GP-PLYP-D3(BJ)": 14.83}, {"member": "e⁻ + InCl3(py) → InCl3⁺ + pyridine + 2 e⁻ (X = Cl)", "ωB97M-V": 12.43, "PBE0-D3(BJ)": 12.22, "r²SCAN-D4": 12.2, "B2GP-PLYP-D3(BJ)": 12.5}, {"member": "e⁻ + InBr3(py) → InBr3⁺ + pyridine + 2 e⁻ (X = Br)", "ωB97M-V": 11.51, "PBE0-D3(BJ)": 11.33, "r²SCAN-D4": 11.33, "B2GP-PLYP-D3(BJ)": 11.56}], "agreement": {"margin": 0.05, "all methods": {"on_each_member's_sign": {"agree": 5, "disagree": 0}, "on_each_pair's_order": {"agree": 10, "disagree": 0}}, "PBE0-D3(BJ) against ωB97M-V": {"on_each_member's_sign": {"agree": 5, "disagree": 0}, "on_each_pair's_order": {"agree": 10, "disagree": 0}, "mean_difference": -0.194, "mean_absolute_difference_as_percent_of_the_mean_size": 1.7, "mean_absolute_difference_in_changes_between_members_as_percent_of_their_mean_size": 0.5}, "r²SCAN-D4 against ωB97M-V": {"on_each_member's_sign": {"agree": 5, "disagree": 0}, "on_each_pair's_order": {"agree": 10, "disagree": 0}, "mean_difference": -0.228, "mean_absolute_difference_as_percent_of_the_mean_size": 2.0, "mean_absolute_difference_in_changes_between_members_as_percent_of_their_mean_size": 4.3}, "B2GP-PLYP-D3(BJ) against ωB97M-V": {"on_each_member's_sign": {"agree": 5, "disagree": 0}, "on_each_pair's_order": {"agree": 10, "disagree": 0}, "mean_difference": 0.052, "mean_absolute_difference_as_percent_of_the_mean_size": 1.0, "mean_absolute_difference_in_changes_between_members_as_percent_of_their_mean_size": 7.0}}}, {"quantity": "the threshold at 0 K of dissociative attachment, with the electron on what remains, in eV", "methods_and_checks": ["A threshold is the least energy that an electron has to bring for the parts at rest, with no barrier or resonance calculated, and a negative one means that the step gives out energy. Single points in PySCF, in a triple-zeta basis with diffuse functions (quadruple zeta for CCSD(T)), on ωB97X-D3(BJ) structures, with a shared spin–orbit shift and, unless the value is vertical, zero-point energy. A member may never have been made. Each ion has the lowest form that any start reached. Other isomers weren't searched for, and may lie lower. Thresholds of attachment aren't checked against measurements."], "members": [{"member": "e⁻ + InH3(py) → InH3⁻ + pyridine (X = H)", "ωB97M-V": 0.29, "PBE0-D3(BJ)": 0.23, "r²SCAN-D4": 0.19, "B2GP-PLYP-D3(BJ)": 0.4, "CCSD(T)": 0.31}, {"member": "e⁻ + InMe3(py) → InMe3⁻ + pyridine (X = Me)", "ωB97M-V": 0.52, "PBE0-D3(BJ)": 0.46, "r²SCAN-D4": 0.41, "B2GP-PLYP-D3(BJ)": 0.58}, {"member": "e⁻ + InF3(py) → InF3⁻ + pyridine (X = F)", "ωB97M-V": -0.88, "PBE0-D3(BJ)": -0.92, "r²SCAN-D4": -0.95, "B2GP-PLYP-D3(BJ)": -0.82}, {"member": "e⁻ + InCl3(py) → InCl3⁻ + pyridine (X = Cl)", "ωB97M-V": -1.01, "PBE0-D3(BJ)": -1.05, "r²SCAN-D4": -1.11, "B2GP-PLYP-D3(BJ)": -0.92}, {"member": "e⁻ + InBr3(py) → InBr3⁻ + pyridine (X = Br)", "ωB97M-V": -1.1, "PBE0-D3(BJ)": -1.14, "r²SCAN-D4": -1.21, "B2GP-PLYP-D3(BJ)": -1.0}], "agreement": {"margin": 0.05, "all methods": {"on_each_member's_sign": {"agree": 5, "disagree": 0}, "on_each_pair's_order": {"agree": 10, "disagree": 0}}, "PBE0-D3(BJ) against ωB97M-V": {"on_each_member's_sign": {"agree": 5, "disagree": 0}, "on_each_pair's_order": {"agree": 10, "disagree": 0}, "mean_difference": -0.048, "mean_absolute_difference_as_percent_of_the_mean_size": 6.3, "mean_absolute_difference_in_changes_between_members_as_percent_of_their_mean_size": 1.3}, "r²SCAN-D4 against ωB97M-V": {"on_each_member's_sign": {"agree": 5, "disagree": 0}, "on_each_pair's_order": {"agree": 10, "disagree": 0}, "mean_difference": -0.098, "mean_absolute_difference_as_percent_of_the_mean_size": 12.9, "mean_absolute_difference_in_changes_between_members_as_percent_of_their_mean_size": 2.0}, "B2GP-PLYP-D3(BJ) against ωB97M-V": {"on_each_member's_sign": {"agree": 5, "disagree": 0}, "on_each_pair's_order": {"agree": 10, "disagree": 0}, "mean_difference": 0.084, "mean_absolute_difference_as_percent_of_the_mean_size": 11.1, "mean_absolute_difference_in_changes_between_members_as_percent_of_their_mean_size": 3.1}}}]}